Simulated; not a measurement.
{"material": "amorphous Hf₄₄Zr₃₈Y₁₈ oxide", "nominal_atomic_percent": {"Hf": 15.12, "O": 65.64, "Y": 6.19, "Zr": 13.06}, "how_its_cells_were_made": "The learned potential PET-MAD-S 1.6 cooled 6 melts of about 99 atoms (starting temperature 4000 to 4500 K) at 95 to 290 K/ps, with its pressure corrected to DFT's, to 45% of their starting temperature, and then to 300 K in a few ps. VASP, in r²SCAN+rVV10 without spin, then relaxed each glass's atoms and volume at 0 K. Springs kept the hot anions from pairing. So fast a quench leaves more disorder than a real glass has, and the composition may really crystallise or unmix.", "cell": "Number 2 of 6. One cell's values scatter about the glass's.", "atoms_in_the_cell": {"Hf": 15, "O": 65, "Y": 6, "Zr": 13}, "structure": {"method": "A learned potential's quench, last relaxed in r²SCAN+rVV10 by our DFT code.", "cubic_cell_side_angstrom": 10.685, "positions_angstrom": {"Hf": [[5.55, 8.37, 8.95], [8.63, 3.28, 4.9], [0.43, 7.66, 8.61], [2.49, 5.35, 3.49], [0.63, 0.07, 2.86], [9.09, 3.36, 8.41], [9.69, 5.28, 2.72], [0.6, 1.23, 6.72], [3.24, 10.05, 7.24], [1.35, 7.64, 1.33], [0.45, 4.89, 10.33], [5.63, 4.23, 4.3], [8.46, 6.38, 5.63], [0.7, 4.55, 6.31], [8.96, 8.56, 2.35]], "O": [[1.42, 3.84, 4.46], [9.99, 5.06, 4.88], [7.27, 2.01, 0.97], [6.37, 6.58, 6.04], [8.91, 7.01, 3.61], [0.28, 4.47, 8.27], [7.66, 4.91, 4.24], [5.31, 0.11, 4.74], [2.81, 1.05, 10.56], [10.41, 6.99, 6.74], [4.96, 8.84, 6.92], [2.38, 9.28, 2.27], [9.97, 2.89, 6.41], [4.61, 8.08, 0.07], [5.92, 5.78, 0.15], [9.88, 10.44, 6.76], [0.86, 4.62, 1.73], [2.17, 3.9, 10.06], [2.73, 8.69, 5.1], [1.04, 6.89, 3.37], [2.52, 1.02, 3.13], [4.11, 5.52, 4.64], [4.88, 10.22, 1.98], [0.05, 1.03, 4.63], [3.43, 3.6, 3.05], [4.08, 9.83, 9.09], [3.12, 6.44, 1.76], [6.73, 3.49, 6.02], [8.24, 4.93, 1.33], [5.0, 8.2, 4.01], [8.35, 8.38, 5.79], [9.22, 0.51, 10.43], [4.58, 6.58, 8.29], [9.12, 0.3, 2.6], [1.79, 0.4, 8.24], [10.18, 9.31, 9.03], [7.77, 1.46, 4.71], [4.58, 2.69, 5.31], [4.77, 4.06, 8.31], [4.54, 1.04, 7.46], [1.62, 6.62, 10.1], [7.25, 10.44, 6.47], [0.59, 1.32, 1.22], [7.02, 9.68, 9.17], [10.08, 6.83, 1.29], [10.48, 9.19, 4.11], [7.53, 4.36, 9.4], [10.67, 9.28, 1.5], [9.38, 3.18, 2.98], [4.48, 3.42, 0.35], [1.98, 2.9, 6.77], [8.44, 4.94, 7.09], [1.76, 9.11, 10.43], [7.11, 6.97, 8.78], [6.06, 2.8, 2.99], [9.78, 6.34, 9.48], [7.71, 1.86, 7.95], [7.51, 7.91, 1.13], [9.79, 3.37, 10.4], [7.51, 9.44, 3.65], [2.44, 0.49, 5.71], [1.97, 8.29, 7.4], [1.93, 6.05, 5.67], [5.71, 5.28, 2.57], [10.35, 1.57, 8.55]], "Y": [[3.39, 2.46, 8.71], [6.65, 0.73, 2.76], [3.92, 6.96, 6.21], [3.83, 5.55, 10.15], [2.52, 2.72, 1.31], [5.44, 7.28, 1.96]], "Zr": [[2.77, 2.37, 4.73], [0.56, 0.16, 10.03], [8.97, 10.44, 4.98], [6.25, 3.88, 1.15], [3.56, 9.9, 0.35], [8.5, 0.01, 8.45], [6.12, 1.54, 6.34], [0.91, 7.85, 5.25], [9.22, 2.02, 1.18], [3.76, 9.9, 3.76], [6.42, 8.83, 5.41], [6.39, 5.19, 7.9], [8.03, 6.34, 10.51]]}}, "density": {"method": "The volume that VASP's r²SCAN+rVV10 gave after the learned potential's quench.", "known_error": "It was 4% from the measured density (root mean square) in 45 oxide glasses and dense films.", "g_per_cm3": 7.4}, "thermal_conductivity": {"method": "Calculated by the harmonic theory of Allen and Feldman, in r²SCAN+rVV10 without spin, by our plane-wave PAW DFT code. That relaxed the cell's atoms again at its volume, to 0.003 eV/Å, and found its force constants by perturbation theory, at 500 eV and Γ. They were interpolated to 4×4×4 wavevectors, with the long-ranged forces of the Born charges. A mode's diffusivity sums its couplings to the others by the heat flux, and we gave that sum's delta function a Gaussian's standard deviation of 1.1 meV, which is four spacings of the lower half of the modes. The modes have Bose–Einstein statistics, and the structure is frozen at every temperature. Anharmonicity, the long free paths of sound waves, any electrons' heat and a film's interfaces are left out.", "known_error": "It usually reads low, and it failed its check on films. For about 55 bulk oxide glasses at room temperature, it gave a median 0.8 of the measured value, and 0.65 to 1.1 for eight in ten. About a quarter of those were measured as diffusivities, which we multiplied by our own heat capacities. For 19 oxide and nitride films the median was 0.8 too, but that range was 0.5 to 1.6, and it predicted the changes between one laboratory's films no better than assuming none. In–Zn and In–Ga–Zn oxides read 0.45 to 0.75, and no oxide of Hf or Zr could be checked. Other temperatures are nearly unchecked, and the cold values can be much lower still, as Si₃N₄'s was at 100 K.", "at_300_k_w_per_m_k": 0.935, "along_x_y_and_z_at_300_k_w_per_m_k": [0.965, 0.921, 0.919], "by_temperature_w_per_m_k": {"100 K": 0.452, "150 K": 0.639, "200 K": 0.774, "250 K": 0.869, "300 K": 0.935, "400 K": 1.02, "500 K": 1.06, "600 K": 1.09}}, "dielectric_response": {"method": "Perturbation theory in r²SCAN+rVV10 by our DFT code, on a shifted 2×2×2 mesh, with the ions' part from the harmonic modes at Γ. One soft mode can dominate that part in a cell.", "known_error": "These weren't themselves checked against measurements. In 356 oxide cells both constants were a median 2% above those of a method in VASP, whose static constant erred by about 25% against measured oxides. That one was 1.6 to 1.8 times too high for five of nine films with much La or Zr, and only 0.4 to 0.6 of the four highest measured constants, those of Nb₂O₅, SrTa₂O₆, LaLuO₃ and a bismuth borate.", "electronic_dielectric_constant": 4.54, "static_dielectric_constant": 22.0, "mean_born_charges_e": {"Hf": 5.0, "O": -2.53, "Y": 3.97, "Zr": 5.06}}, "notes_on_the_results": {"remarks": ["3 of the 6 melts showed Bragg peaks at first, and ended amorphous only when cooled again, faster."]}, "run_times": ["r²SCAN+rVV10 relaxation, perturbation theory with a field and Allen–Feldman sums in our DFT code (99 atoms): 647 s on 16 vCPUs (AMD EPYC)."]}